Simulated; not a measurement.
{"material": "HfN on 4H-SiC(0001)", "family": "contacts to silicon carbide", "design": {"semiconductor": "4H-SiC", "face": "(0001)", "contact": "HfN"}, "name": "HfN on 4H-SiC(0001)", "semiconductor": "4H-SiC", "semiconductor_face": "(0001)", "contact": "HfN", "contact_structure": "rock salt", "contact_space_group": "Fm-3m", "spin": "none, so any magnetic order is left out", "terminating_element": null, "segregated_element": null, "method": "Periodic cells of alternating semiconductor and contact, each with two interfaces and its own orientation of the contact, which takes the strain. The learned potential PET-MAD chose each cell's endings and arrangement. Our DFT code then relaxed all but the semiconductor's middle in r²SCAN (PAW, 480 eV). A barrier joins r²SCAN's Fermi level to the bulk's HSE06 band edges through the electrostatic potential in that middle, with spin–orbit coupling in the valence edge. It is the named face's, and the interface energy is the mean of that face's and the opposite one's. The interface energy is against the bulk semiconductor and the strained contact, whose strain energy is the learned potential's, at the chemical potentials given, which are in the middle of any range that is left free, and against the pure element for any added atoms. That with no reservoir has each cell at the potentials that favour it least, of those that the two crystals allow. A relaxation has settled once its forces are under 0.12 eV/Å and the next step promises under 0.03 eV, or once they are under 0.35 eV/Å and two steps have gained under 0.03 eV.", "check_against_measurements": {"summary": "This method failed its comparison with measurements on such contacts. Against 8 published barriers of cleanly laid or reacted contacts on bare 6H-SiC, it was 0.39 eV off (root mean square), and 0.18 eV too high on average. Seven more, on oxygen-covered 3C-SiC, were 0.71 eV too low. Over all 15, the difference between two contacts was 0.51 eV off, which is worse than the 0.41 eV of predicting none, and had the right sign in only 12 of 23 pairs that differ by 0.2 eV or more. Most compounds, and interface energies, are unchecked. The calculated gaps are 0.11 to 0.14 eV under the measured ones in Hara's thesis (Kyoto University). So these values are this method's, and aren't known to be a real contact's.", "properties": {}}, "notes": ["with one cell, the barrier is that of the arrangement found, and another search could give a different one", "on this polar face the barrier is rough, as the potential's slope in the semiconductor's middle is followed in a straight line to the face", "every interface is clean and at 0 K; the search lets the outer 3 to 4 Å of each crystal mix, which for a reactive metal can take up most or all of the contact, as that may be only 11 Å thick", "the search is short and can miss the lowest arrangement, and the barriers have no image lowering or band bending", "the k-mesh is shifted to leave out the zone's centre, so states at a band's very edge aren't sampled; a negative barrier means that the Fermi level lies in the band, and its size is rough", "VASP supplied the band edges' small steps from the k-mesh to the true extrema, and the spin–orbit shift", "the search could add or remove outer atoms, so the element that meets the contact needn't be the one that usually ends this face"], "electron_barrier_eV": 1.42, "hole_barrier_eV": 1.72, "hse06_band_gap_eV": 3.14, "interface_energy_J_per_m2": 0.67, "interface_energy_with_no_reservoir_J_per_m2": 1.29, "values_are": "means over the cells", "cells_without_a_result": 0, "barrier_standard_error_eV": 0.27, "barrier_standard_error_is": "from the 0.27 eV by which such a contact's cells usually scatter", "chemical_potentials_against_the_elements_eV": {"Si": -0.36, "C": -0.36, "Hf": -1.88, "N": -1.88}, "cells": [{"contact_face": "(111)", "contact_strains_percent": [-3.9, -3.9], "area_angstrom2": 24.6, "formula": "C27Hf14N15Si27", "electron_barrier_eV": 1.42, "hole_barrier_eV": 1.72, "interface_energy_J_per_m2": 0.67, "rough_electron_barrier_at_the_opposite_face_eV": 1.04, "k_mesh": [6, 6, 1], "largest_force_eV_per_angstrom": 0.085, "relaxation_settled": true, "thickest_mixed_layer_angstrom": 0.0, "contact_atoms": 29, "contact_atoms_over_3.6_angstrom_from_the_semiconductors": 18, "structure_from_the_learned_potential": {"lattice_angstrom": [[0.0, 5.327, 0.0], [-4.614, -2.664, 0.0], [-1.53, 0.896, 36.138]], "species": ["Hf", "Hf", "Hf", "N", "N", "N", "Hf", "Hf", "C", "C", "C", "Si", "Si", "Si", "C", "C", "C", "Si", "Si", "Si", "C", "C", "C", "Si", "Si", "Si", "C", "C", "C", "Si", "Si", "Si", "C", "C", "C", "Si", "Si", "Si", "C", "C", "C", "Si", "Si", "Si", "C", "C", "C", "Si", "Si", "Si", "C", "C", "C", "Si", "Si", "Si", "C", "C", "C", "Si", "Si", "Si", "N", "N", "N", "Hf", "Hf", "Hf", "N", "N", "N", "Hf", "Hf", "Hf", "N", "N", "N", "Hf", "Hf", "Hf", "N", "N", "N"], "cartesian_positions_angstrom": [[-3.123, 0.021, -14.643], [-1.505, 2.684, -14.642], [-0.007, 5.279, -14.641], [-1.587, -0.866, -13.308], [-4.619, -0.938, -13.307], [-3.04, 1.797, -13.307], [-1.545, 0.886, -12.068], [-3.082, 3.549, -12.068], [-1.58, 2.64, -10.422], [-3.039, -0.024, -10.422], [-4.616, -2.62, -10.42], [-4.616, -0.839, -9.751], [-1.496, 4.412, -9.751], [-3.122, 1.749, -9.75], [-4.614, -0.879, -7.877], [-3.086, 1.767, -7.877], [-1.528, 4.431, -7.877], [-1.538, 0.885, -7.244], [-3.076, 3.549, -7.244], [-4.614, 0.886, -7.22], [-1.537, 0.888, -5.358], [-3.074, -1.778, -5.358], [-4.614, 0.887, -5.345], [-4.612, -0.89, -4.721], [-1.539, 4.44, -4.721], [-3.075, 1.775, -4.721], [-4.614, -0.888, -2.836], [-1.538, 4.44, -2.836], [-3.076, 1.776, -2.836], [-3.076, 0.0, -2.205], [0.0, 0.0, -2.205], [-1.538, 2.664, -2.205], [-3.076, 0.0, -0.312], [0.0, 0.0, -0.312], [-1.538, 2.664, -0.312], [-4.614, -0.888, 0.312], [-1.538, 4.44, 0.312], [-3.076, 1.776, 0.312], [-4.614, -0.888, 2.199], [-1.538, 4.44, 2.199], [-3.076, 1.776, 2.199], [-1.538, 0.888, 2.83], [-3.076, -1.776, 2.83], [-4.614, 0.888, 2.83], [-1.537, 0.89, 4.727], [-3.075, -1.774, 4.727], [-4.614, 0.89, 4.727], [-4.614, -0.886, 5.348], [-1.538, 4.442, 5.348], [-3.076, 1.778, 5.347], [-3.075, 1.778, 7.242], [-1.538, 4.44, 7.242], [-4.612, -0.887, 7.242], [-4.613, 2.664, 7.866], [-1.536, 2.664, 7.866], [-3.075, 0.002, 7.866], [-3.074, 0.003, 9.768], [-1.537, 2.666, 9.768], [-4.614, 2.668, 9.768], [-1.536, 4.442, 10.382], [-4.612, -0.884, 10.382], [-3.075, 1.779, 10.382], [-1.534, 4.445, 12.129], [-4.61, -0.882, 12.13], [-3.072, 1.781, 12.13], [-1.534, 0.894, 13.312], [-4.61, 0.894, 13.312], [-3.072, 3.558, 13.312], [-1.534, 2.668, 14.67], [-4.61, 2.669, 14.67], [-3.072, 0.005, 14.67], [-1.535, 4.445, 16.051], [-3.073, 1.781, 16.049], [-4.611, -0.882, 16.049], [-4.612, 0.894, 17.413], [-1.535, 0.892, 17.413], [-3.071, 3.558, 17.412], [-3.078, 0.008, 18.777], [-4.608, 2.672, 18.777], [-1.536, 2.665, 18.777], [-1.536, 4.446, 20.102], [-3.072, 1.782, 20.149], [-4.611, -0.882, 20.149]]}, "structure_relaxed_in_r2scan": {"lattice_angstrom": [[0.0, 5.327, 0.0], [-4.614, -2.664, 0.0], [-1.56, 0.904, 36.093]], "species": ["Hf", "Hf", "Hf", "N", "N", "N", "Hf", "Hf", "C", "C", "C", "Si", "Si", "Si", "C", "C", "C", "Si", "Si", "Si", "C", "C", "C", "Si", "Si", "Si", "C", "C", "C", "Si", "Si", "Si", "C", "C", "C", "Si", "Si", "Si", "C", "C", "C", "Si", "Si", "Si", "C", "C", "C", "Si", "Si", "Si", "C", "C", "C", "Si", "Si", "Si", "C", "C", "C", "Si", "Si", "Si", "N", "N", "N", "Hf", "Hf", "Hf", "N", "N", "N", "Hf", "Hf", "Hf", "N", "N", "N", "Hf", "Hf", "Hf", "N", "N", "N"], "cartesian_positions_angstrom": [[-3.122, 0.026, -14.648], [-1.488, 2.698, -14.646], [-0.006, 5.265, -14.646], [-1.578, -0.866, -13.355], [-4.607, -0.933, -13.357], [-3.034, 1.791, -13.357], [-1.538, 0.881, -12.095], [-3.071, 3.554, -12.095], [-1.577, 2.641, -10.418], [-3.039, -0.022, -10.416], [-4.615, -2.62, -10.418], [-4.614, -0.844, -9.763], [-1.5, 4.416, -9.762], [-3.115, 1.753, -9.763], [-4.614, -0.876, -7.872], [-3.087, 1.77, -7.872], [-1.529, 4.434, -7.872], [-1.539, 0.888, -7.251], [-3.077, 3.552, -7.25], [-4.615, 0.888, -7.227], [-1.539, 0.888, -5.353], [-3.076, -1.776, -5.352], [-4.614, 0.888, -5.339], [-4.614, -0.889, -4.724], [-1.54, 4.44, -4.724], [-3.075, 1.776, -4.724], [-4.614, -0.888, -2.836], [-1.538, 4.44, -2.836], [-3.076, 1.776, -2.836], [-3.076, 0.0, -2.205], [0.0, 0.0, -2.205], [-1.538, 2.664, -2.205], [-3.076, 0.0, -0.312], [0.0, 0.0, -0.312], [-1.538, 2.664, -0.312], [-4.614, -0.888, 0.312], [-1.538, 4.44, 0.312], [-3.076, 1.776, 0.312], [-4.614, -0.888, 2.199], [-1.538, 4.44, 2.199], [-3.076, 1.776, 2.199], [-1.538, 0.888, 2.83], [-3.076, -1.776, 2.83], [-4.614, 0.888, 2.83], [-1.537, 0.888, 4.723], [-3.075, -1.776, 4.722], [-4.612, 0.888, 4.722], [-4.612, -0.888, 5.35], [-1.536, 4.439, 5.35], [-3.074, 1.776, 5.35], [-3.075, 1.776, 7.236], [-1.537, 4.44, 7.236], [-4.613, -0.888, 7.236], [-4.612, 2.664, 7.872], [-1.537, 2.664, 7.872], [-3.074, -0.0, 7.871], [-3.073, -0.0, 9.763], [-1.536, 2.664, 9.764], [-4.612, 2.663, 9.764], [-1.536, 4.44, 10.383], [-4.611, -0.888, 10.383], [-3.073, 1.775, 10.383], [-1.537, 4.441, 12.126], [-4.611, -0.887, 12.124], [-3.074, 1.775, 12.124], [-1.538, 0.891, 13.317], [-4.617, 0.892, 13.312], [-3.077, 3.552, 13.317], [-1.54, 2.663, 14.648], [-4.613, 2.668, 14.648], [-3.082, 0.005, 14.655], [-1.531, 4.437, 16.008], [-3.08, 1.782, 16.015], [-4.62, -0.885, 16.015], [-4.616, 0.891, 17.38], [-1.545, 0.9, 17.381], [-3.088, 3.555, 17.381], [-3.083, 0.006, 18.72], [-4.632, 2.664, 18.727], [-1.546, 2.682, 18.727], [-1.55, 4.448, 20.029], [-3.092, 1.783, 20.081], [-4.626, -0.875, 20.081]]}}], "notes_on_the_results": {"notes": ["the search could add or remove atoms at the chemical potentials given, as if from a reservoir, and the interface energy includes what that gained; had the two crystals been their only source, with pure elements left over, the same cells would give 1.29 J/m², or less if those elements reacted in turn"]}, "run_times": ["structure search with the learned potential PET-MAD, 2 runs (83 to 193 atoms): 528 to 622 s each on 16 vCPUs (AMD EPYC, Intel Xeon).", "r²SCAN relaxation in our DFT code (83 atoms): 142 s on 16 vCPUs (AMD EPYC).", "r²SCAN single point in our DFT code (83 atoms): 204 s on 16 vCPUs (AMD EPYC)."]}